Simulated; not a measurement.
{"formula": "RbV2MoO8", "space_group": "P-1", "property": "refractive index and optical absorption", "method": {"name": "r²SCAN+U by independent particles, moved to HSE06's gap, without excitons, local fields, phonons or spin–orbit coupling", "program": "dft", "known_error": "We have no test on magnets, and in our tests on 54 other crystals with direct gaps over 1.2 eV, it missed the refractive index measured below the gap by 3% on average."}, "notes": ["In a magnet one shift for all transitions is crude, and those within an ion's own shell, which colour many such crystals, are missing.", "The onsets share the error of HSE06's gap. In our one test on a magnet of a 4d or 5d metal HSE06's gap was about 2 eV wider than the measured one, and in 44 magnetic insulators of 3d metals it missed by 0.7 eV on average.", "The remaining notes are on the crystal's structure and ground state.", "The gap in r²SCAN+U may be too narrow, but a U on Mo or W can also open a gap in a crystal that is really a metal.", "r²SCAN+U can choose the wrong magnetic order, or give one to a crystal that really has none.", "A U can give moments to a compound with one d electron that really has none, as it does the metal SrVO₃, and VO₂, whose ions really pair.", "With a U, an order of the d orbitals can distort a crystal far more than it really does."], "caution": "Some of these results are doubtful; see the notes after them.", "structure": {"cell": {"a": 5.348, "b": 5.364, "c": 8.011, "alpha": 86.96, "beta": 87.76, "gamma": 63.2}, "sites": [["Rb", "1a", 0, 0, 0], ["V", "2i", 0.3608, 0.3657, 0.2974], ["Mo", "1b", 0, 0, 0.5], ["O", "2i", 0.2049, 0.2163, 0.4314], ["O", "2i", 0.2204, 0.721, 0.3321], ["O", "2i", 0.2685, 0.8015, 0.6655], ["O", "2i", 0.3098, 0.3284, 0.105]], "relaxed_in": "r²SCAN+U (U = 1 eV on V and 2.7 eV on Mo)", "starting_structure": "a calculated one from the Alexandria database"}, "values": {"refractive_index_at_long_wavelengths": 2.17, "electronic_permittivity": 4.71, "refractive_index_at_589_nm": 2.2, "refractive_index_at_589_nm_by_polarisation": {"at 55° from a": 1.94, "at 32° from c": 2.31, "at 40° from b": 2.32}, "birefringence_at_long_wavelengths": 0.165, "birefringence_at_589_nm": 0.38, "abbe_number": null, "onset_of_direct_absorption_at_1_per_μm_eV": 1.43, "onset_above_band_gap_eV": 0.08, "onset_of_direct_absorption_at_10_per_μm_eV": 3.06, "direct_absorption_at_589_nm_per_μm": 1.5, "efficiency_of_an_ideal_solar_cell_0.5_μm_thick_by_direct_absorption_percent": 26.8}, "ground_state": {"method": "r²SCAN+U", "program": "dft", "energy_above_hull_meV_per_atom": 17, "magnetic_order": "antiferromagnetic"}, "notes_on_the_results": {"notes": ["Every transition is moved up by 0.29 eV, which makes the least direct gap 1.43 eV, as in HSE06. The band gap in HSE06 is 1.35 eV, and without phonons nothing is absorbed between the two.", "The transition across r²SCAN+U's least direct gap is weak: its Kane energy 2|p|²/m is 0.17 eV, as a mean over polarisations. No transition at that point up to 3.0 eV higher has a mean Kane energy of 1 eV.", "Some polarisation reaches 1 per μm at 1.43 eV, and at 3.07 eV all of them do, a spread of 1.64 eV. The first polarisation lies at 54° from b and the last at 28° from c, 84° apart. In between, the strongest absorption falls back to 0.48 per μm, at 2.48 eV.", "Up to 8 eV, the mean ε₂, smoothed by 0.1 eV, has peaks of 1.4 at 1.6 eV, 4.6 at 4.4 eV and 4.7 at 4.9 eV.", "Light of 589 nm lies above the direct gap, so the index there is the real part of a complex one, which we haven't tested and which can change fast with the wavelength. The mean index rises by 0.2720 from 656 to 486 nm, for an Abbe number of 4.4, which doesn't count, since the crystal absorbs at or near those wavelengths.", "Sunlight (AM1.5G) offers 34.8 mA/cm² above the band gap of 1.35 eV, of which a film 500 nm thick on a mirror, with no reflection at its front, absorbs 27.9 by direct transitions. With only the radiative loss of a perfect absorber with that gap, a film's efficiency would be 26.8%.", "HSE06 can hold up moments and open a false gap in a compound of a 4d or 5d metal that is really a metal, as many ruthenates and molybdates are.", "The remaining notes are on the crystal's structure and ground state.", "The crystal's relaxation began in space group P-3m1 with 12 atoms in the primitive cell, and didn't keep that symmetry."]}, "run_times": {"this_property": ["HSE06 single point with band energies, 2 runs (24 atoms, 24 k-points, bands at 6 k-points, spin-polarised): 1.9 to 2.4 min each on 16 vCPUs (Intel Xeon).", "PBEsol+U single point, 2 runs (24 atoms, 8 k-points, spin-polarised): 10 to 14 s each on 4 vCPUs (Intel Xeon).", "PBEsol+U search for the lowest filling of the orbitals (24 atoms, 8 k-points, spin-polarised, light settings): 2.5 min on 4 vCPUs (Intel Xeon).", "r²SCAN+U single point with independent-particle optics (24 atoms, 90 k-points, 210 bands, k·p interpolation between the k-points, spin-polarised): 2.3 min on 16 vCPUs (Intel Xeon).", "r²SCAN+U single point with independent-particle optics (24 atoms, 90 k-points, 1 k-point for the optics, 63 empty bands, spin-polarised): 2.7 min on 16 vCPUs (Intel Xeon).", "Together these used 2.7 vCPU-hours."]}}